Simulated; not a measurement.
{"material": "amorphous SiO₂/largely crystalline HfO₂ with an oxide layer of 50% Al and 50% Sn", "family": "dipole layers between amorphous silica and largely crystalline hafnia", "design": {"dopant": "Al", "codopant": "Sn", "share": 50}, "added_cations_1e14_per_cm2": {"Al": 3.63, "Sn": 3.63}, "method": "Learned potentials made this structure. NEP89 quenched the two films, and PET-MAD relaxed them, and then, with every mass set to 25 u, melted the middle of the stack at 5000 K, held it at 3200 K for 4.5 ps, cooled it to 1400 K in 9 ps and then to 100 K, and relaxed it. r²SCAN at 500 eV (PAW, Γ point, dipole correction) then relaxed it for up to 12 steps, towards 0.12 eV/Å. Atoms tagged 0 stayed where the potentials put them, and those tagged 2 moved as one body. The undoped stacks' and crystalline oxides' values were calculated beforehand in the DFT code, with the same PAW files. A threshold shift is the vacuum step of a blank, which is the same stack with a layer of HfO₂, less this stack's.", "check_against_measurements": "This method missed its check: for six elements, differences between mean shifts were 0.32 V off, where 0.25 was allowed and predicting no change gives 0.44. That supports a large change's direction, and not its size. The other quantities are unchecked. Measured with Al alone, in other stacks: +40 mV for each 10¹⁴/cm² (Suarez-Segovia et al., IEEE Electron Device Letters), and +0.12 V for 0.56 nm of its oxide (Zheng et al., IEEE Transactions on Electron Devices, 2022). No measured shift was compared for Sn.", "limits": "There is no silicon channel, gate metal or fixed charge, and the layer was put at the interface by hand. The potentials have no explicit long-range electrostatics. PET-MAD's energies favour large dipoles more than r²SCAN's do, so it probably exaggerates differences between layers. The slab's free faces can set its gap. The melt's height is fixed by an assumed volume for each oxide, which the added thickness mostly repeats.", "note": "This is one small glass. Its step scatters from glass to glass by 0.6 to 1.2 V, depending on the layer, so only the mean of many is a prediction. A state's shares are as the DFT code divides it among the atoms, and another division would give other shares.", "zero_of_the_shifts": "The blank only adds HfO₂ to HfO₂, which should shift nothing, yet its vacuum step lies 0.26 ± 0.05 V from that of the stack with no layer, for an unknown cause. So the zero of these shifts is unsure by about that much, and those from the blank were mostly more negative than the measured ones.", "threshold_shift_of_all_cells_V": {"mean": 0.034, "standard_error": 0.079, "cells": 118, "mean_from_the_stack_with_no_layer": 0.298}, "r2SCAN": {"vacuum_step_hafnia_less_silica_eV": -2.294, "slab_gap_eV": 3.513, "highest_filled_state_shares": {"Si": 0.01, "O": 0.96, "Hf": 0.01, "Sn": 0.01, "Al": 0.01}, "lowest_empty_state_shares": {"Si": 0.01, "O": 0.54, "Hf": 0.24, "Sn": 0.2, "Al": 0.01}, "threshold_shift_V": 0.442, "largest_force_left_eV_per_angstrom": 0.116, "dopants": {"Al": {"effective_coordination_number": 4.03, "oxygen_bond_angstrom": 1.766, "share_of_its_oxygens_on_Si": 0.57, "share_of_its_oxygens_on_Hf": 0.43}, "Sn": {"effective_coordination_number": 5.32, "oxygen_bond_angstrom": 2.033, "share_of_its_oxygens_on_Si": 0.39, "share_of_its_oxygens_on_Hf": 0.56}}, "Si_O_Si_bridges": 39, "oxygens_on_one_Si": 18, "O_O_bonds": 0}, "structure_from_the_learned_potentials": {"cell_angstrom": [10.5, 10.5, 29.0], "elements": "Si Si Si O O O O O Si O O O O O O O O O Si O Si O O O Si O O O O O Si O Si O O Si Si O Si Si Si O O O Si O O O Si O O Si O Si Si O O O O O O O O Si O O O Si Si O Si Si Hf O O Hf Hf O Hf O O O O O O Hf O Hf O Hf Hf O O Hf Hf O O O O Hf O O Hf O O O O Hf Hf Hf O Hf O O O O O Hf O O O O O Hf O Hf Hf O Hf O O O Hf O Hf O O O O O Hf O O O Sn O Al Sn Al O O Sn O O Sn O Al O O O O O O Al O O", "tags": "1010001100100101101101001010101101011000111101100110110100011001010110001221222122211212222212121222111211211122111121211121212211112222212111211111111111111111111111", "positions_angstrom": [[7.841, 6.787, 15.026], [5.356, 6.507, 5.952], [5.414, 1.798, 9.33], [4.18, 5.397, 5.791], [1.628, 4.806, 5.719], [1.114, 8.47, 7.886], [4.911, 2.853, 10.445], [5.658, 4.576, 12.42], [8.049, 5.33, 6.163], [6.78, 2.412, 8.616], [1.993, 0.821, 10.092], [6.089, 2.103, 6.1], [2.906, 4.525, 8.015], [3.116, 3.747, 12.242], [0.042, 10.028, 6.087], [8.966, 1.054, 12.855], [5.534, 8.836, 16.245], [6.75, 5.894, 5.358], [2.943, 5.582, 9.252], [7.696, 10.1, 10.747], [1.043, 8.726, 6.293], [5.708, 8.263, 9.752], [2.514, 9.02, 5.734], [9.442, 9.755, 8.42], [0.618, 1.556, 9.625], [4.476, 9.098, 7.638], [9.378, 9.072, 12.16], [7.927, 3.803, 6.672], [3.318, 9.088, 10.92], [8.487, 1.21, 6.869], [0.395, 4.555, 10.495], [9.918, 0.919, 10.529], [0.017, 8.71, 9.043], [0.534, 4.453, 12.118], [3.513, 2.834, 6.078], [1.991, 9.976, 11.022], [8.502, 1.151, 14.403], [0.571, 7.324, 5.633], [4.574, 1.642, 6.451], [4.758, 7.742, 8.472], [3.945, 1.173, 16.088], [1.687, 10.318, 12.573], [5.455, 0.407, 10.126], [2.538, 0.403, 15.607], [0.358, 5.767, 6.072], [0.771, 3.119, 9.888], [0.792, 9.075, 10.382], [5.62, 6.753, 7.534], [9.351, 6.058, 8.598], [1.525, 5.622, 10.017], [9.434, 4.988, 9.855], [4.083, 9.208, 6.057], [4.111, 5.26, 10.316], [1.74, 3.915, 13.111], [9.804, 0.37, 7.291], [9.585, 7.443, 9.361], [4.896, 7.964, 5.332], [0.142, 5.61, 7.693], [4.504, 1.344, 8.056], [5.712, 9.226, 12.212], [1.638, 7.465, 13.055], [0.369, 1.413, 7.996], [4.37, 0.25, 5.633], [4.491, 4.102, 11.407], [9.456, 5.36, 5.337], [9.295, 6.855, 14.376], [3.315, 7.041, 8.638], [9.024, 0.046, 11.577], [6.167, 9.584, 10.656], [8.207, 6.273, 7.484], [3.06, 4.377, 6.392], [7.349, 2.369, 7.08], [6.088, 7.732, 17.689], [9.828, 5.211, 23.611], [6.331, 8.018, 23.667], [8.175, 10.372, 19.578], [1.081, 9.169, 23.236], [9.83, 10.461, 23.612], [8.078, 3.919, 23.24], [4.678, 8.523, 18.862], [1.08, 7.699, 21.845], [1.078, 5.175, 21.653], [2.828, 5.212, 23.607], [2.79, 1.114, 20.024], [2.863, 7.483, 16.17], [2.83, 1.336, 22.137], [9.741, 1.147, 20.04], [8.082, 9.168, 23.24], [6.326, 2.769, 23.668], [6.329, 1.332, 22.142], [1.079, 3.919, 23.235], [8.077, 2.448, 21.854], [6.148, 0.821, 19.831], [2.83, 6.586, 22.137], [8.214, 4.889, 19.57], [4.588, 10.425, 21.654], [4.375, 3.538, 18.526], [2.83, 8.022, 23.662], [4.585, 5.176, 21.655], [4.58, 3.919, 23.238], [6.586, 3.665, 19.709], [9.883, 3.684, 19.2], [2.78, 7.396, 18.126], [8.08, 7.698, 21.851], [2.358, 9.321, 18.85], [7.532, 8.618, 18.842], [8.079, 5.172, 21.657], [3.962, 4.439, 16.596], [9.319, 7.607, 18.274], [1.021, 0.209, 19.432], [4.582, 7.7, 21.849], [9.827, 1.333, 22.14], [0.663, 9.333, 14.925], [9.467, 6.553, 20.006], [2.377, 5.15, 17.611], [7.82, 3.444, 17.337], [8.079, 10.423, 21.658], [5.856, 9.543, 14.452], [6.329, 5.209, 23.614], [7.89, 1.047, 17.997], [3.11, 2.628, 16.129], [5.039, 0.815, 15.001], [1.078, 10.425, 21.653], [6.131, 2.401, 18.232], [9.833, 8.021, 23.663], [4.785, 5.153, 19.609], [4.583, 9.169, 23.238], [1.077, 2.448, 21.846], [0.447, 4.98, 18.003], [6.493, 6.256, 19.837], [4.536, 0.9, 17.629], [6.618, 7.414, 14.11], [6.331, 6.583, 22.141], [4.58, 2.45, 21.848], [9.829, 6.584, 22.139], [6.33, 10.459, 23.616], [2.831, 10.462, 23.606], [4.543, 5.5, 15.01], [2.828, 2.772, 23.661], [4.853, 6.085, 17.72], [4.267, 10.369, 19.45], [0.762, 1.32, 17.73], [9.83, 2.771, 23.665], [9.962, 9.393, 19.0], [2.898, 6.678, 14.372], [1.982, 4.903, 14.4], [5.649, 5.85, 13.63], [10.402, 8.232, 13.536], [4.102, 8.425, 12.276], [0.738, 7.071, 17.978], [5.615, 3.234, 16.364], [9.456, 2.261, 17.628], [7.229, 5.256, 14.96], [7.658, 2.487, 14.568], [1.155, 1.994, 15.658], [9.701, 1.337, 15.582], [2.177, 9.832, 14.189], [3.147, 6.36, 19.914], [7.674, 10.282, 14.677], [9.001, 5.641, 17.786], [4.279, 6.782, 12.847], [0.2, 3.613, 16.567], [3.758, 9.065, 13.923], [7.174, 3.667, 15.665], [7.882, 7.458, 16.533], [1.285, 2.501, 13.777]]}, "structure_after_r2SCAN": {"cell_angstrom": [10.5, 10.5, 29.0], "elements": "Si Si Si O O O O O Si O O O O O O O O O Si O Si O O O Si O O O O O Si O Si O O Si Si O Si Si Si O O O Si O O O Si O O Si O Si Si O O O O O O O O Si O O O Si Si O Si Si Hf O O Hf Hf O Hf O O O O O O Hf O Hf O Hf Hf O O Hf Hf O O O O Hf O O Hf O O O O Hf Hf Hf O Hf O O O O O Hf O O O O O Hf O Hf Hf O Hf O O O Hf O Hf O O O O O Hf O O O Sn O Al Sn Al O O Sn O O Sn O Al O O O O O O Al O O", "tags": "1010001100100101101101001010101101011000111101100110110100011001010110001221222122211212222212121222111211211122111121211121212211112222212111211111111111111111111111", "positions_angstrom": [[7.68, 6.696, 14.834], [5.356, 6.507, 5.952], [5.415, 1.784, 9.307], [4.18, 5.397, 5.791], [1.628, 4.806, 5.719], [1.114, 8.47, 7.886], [4.849, 2.8, 10.404], [5.565, 4.442, 12.388], [8.049, 5.33, 6.163], [6.78, 2.412, 8.616], [1.996, 0.842, 10.025], [6.089, 2.103, 6.1], [2.906, 4.525, 8.015], [3.021, 3.635, 12.164], [0.042, 10.028, 6.087], [8.793, 1.014, 12.735], [5.293, 8.75, 16.061], [6.75, 5.894, 5.358], [2.923, 5.583, 9.235], [7.684, 10.07, 10.601], [1.043, 8.726, 6.293], [5.692, 8.226, 9.759], [2.514, 9.02, 5.734], [9.442, 9.755, 8.42], [0.613, 1.576, 9.605], [4.476, 9.098, 7.638], [9.275, 9.036, 12.062], [7.927, 3.803, 6.672], [3.291, 9.095, 10.772], [8.487, 1.21, 6.869], [0.372, 4.575, 10.483], [9.917, 0.919, 10.5], [0.017, 8.71, 9.043], [0.493, 4.501, 12.113], [3.513, 2.834, 6.078], [1.989, 10.002, 10.94], [8.292, 1.072, 14.26], [0.571, 7.324, 5.633], [4.574, 1.642, 6.451], [4.758, 7.742, 8.472], [3.696, 1.085, 15.817], [1.704, 10.352, 12.482], [5.44, 0.398, 10.106], [2.306, 0.275, 15.45], [0.358, 5.767, 6.072], [0.755, 3.132, 9.907], [0.765, 9.087, 10.386], [5.62, 6.753, 7.534], [9.351, 6.058, 8.598], [1.506, 5.634, 10.003], [9.41, 4.994, 9.858], [4.083, 9.208, 6.057], [4.075, 5.208, 10.292], [1.668, 3.84, 13.048], [9.804, 0.37, 7.291], [9.591, 7.441, 9.364], [4.896, 7.964, 5.332], [0.142, 5.61, 7.693], [4.504, 1.344, 8.056], [5.654, 9.23, 12.135], [1.465, 7.266, 12.813], [0.369, 1.413, 7.996], [4.37, 0.25, 5.633], [4.405, 4.021, 11.354], [9.456, 5.36, 5.337], [9.162, 6.738, 14.257], [3.315, 7.041, 8.638], [8.978, 0.018, 11.47], [6.16, 9.577, 10.593], [8.207, 6.273, 7.484], [3.06, 4.377, 6.392], [7.349, 2.369, 7.08], [5.765, 7.57, 17.485], [9.454, 5.064, 23.264], [5.957, 7.871, 23.32], [7.807, 10.263, 19.23], [0.707, 9.022, 22.889], [9.456, 10.314, 23.266], [7.704, 3.772, 22.894], [4.351, 8.396, 18.605], [0.706, 7.552, 21.498], [0.704, 5.028, 21.306], [2.454, 5.065, 23.26], [2.446, 0.994, 19.7], [2.559, 7.452, 15.908], [2.456, 1.189, 21.79], [9.379, 1.031, 19.692], [7.707, 9.021, 22.893], [5.952, 2.622, 23.321], [5.954, 1.185, 21.795], [0.705, 3.772, 22.888], [7.703, 2.301, 21.507], [5.811, 0.719, 19.523], [2.456, 6.439, 21.79], [7.817, 4.748, 19.201], [4.214, 10.278, 21.308], [3.991, 3.416, 18.168], [2.456, 7.875, 23.316], [4.211, 5.029, 21.308], [4.206, 3.772, 22.891], [6.161, 3.552, 19.454], [9.51, 3.564, 19.011], [2.47, 7.284, 17.834], [7.706, 7.552, 21.504], [2.054, 9.217, 18.545], [7.206, 8.477, 18.612], [7.704, 5.025, 21.31], [3.584, 4.402, 16.19], [9.006, 7.49, 17.977], [0.686, 0.048, 19.129], [4.208, 7.553, 21.502], [9.453, 1.186, 21.793], [0.497, 9.21, 14.706], [9.135, 6.367, 19.676], [2.053, 5.067, 17.313], [7.484, 3.401, 17.18], [7.704, 10.276, 21.311], [5.699, 9.475, 14.304], [5.955, 5.062, 23.267], [7.555, 0.967, 17.658], [2.856, 2.517, 15.857], [4.784, 0.728, 14.722], [0.704, 10.278, 21.306], [5.767, 2.321, 17.94], [9.458, 7.874, 23.316], [4.384, 4.994, 19.268], [4.209, 9.022, 22.891], [0.703, 2.301, 21.499], [0.166, 4.902, 17.902], [6.122, 6.13, 19.444], [4.277, 0.794, 17.341], [6.523, 7.37, 13.884], [5.957, 6.436, 21.794], [4.206, 2.303, 21.501], [9.454, 6.437, 21.792], [5.956, 10.312, 23.269], [2.457, 10.315, 23.259], [4.466, 5.632, 14.85], [2.453, 2.625, 23.314], [4.444, 5.99, 17.448], [3.923, 10.252, 19.134], [0.478, 1.218, 17.503], [9.456, 2.624, 23.318], [9.612, 9.285, 18.682], [2.836, 6.695, 14.116], [2.073, 4.785, 14.359], [5.562, 5.815, 13.45], [10.272, 8.061, 13.35], [4.085, 8.361, 12.064], [0.435, 6.98, 17.758], [5.301, 3.219, 16.068], [9.158, 2.178, 17.447], [7.064, 5.183, 14.744], [7.423, 2.382, 14.452], [0.896, 1.888, 15.515], [9.476, 1.234, 15.424], [2.034, 9.716, 14.049], [2.741, 6.208, 19.62], [7.497, 10.194, 14.554], [8.761, 5.509, 17.457], [4.218, 6.706, 12.573], [-0.064, 3.508, 16.446], [3.589, 8.858, 13.749], [6.896, 3.614, 15.46], [7.609, 7.376, 16.322], [1.077, 2.468, 13.665]]}, "run_times": ["melt and quench of 2 cells with the learned potential PET-MAD, 64 runs (166 atoms): 2,218 to 4,771 s each on 4 vCPUs (AMD EPYC, Intel Xeon).", "r²SCAN relaxation, 128 runs (166 atoms): 93 to 1,556 s each on 16 vCPUs (AMD EPYC, Intel Xeon).", "HSE06 single point, 4 runs (166 atoms): 420 to 564 s each on 16 vCPUs (AMD EPYC)."]}